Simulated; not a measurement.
{"formula": "SnS2", "space_group": "P6_3/mmc", "property": "spin–orbit splittings at the band edges", "method": {"name": "r²SCAN with spin–orbit coupling", "program": "dft", "known_error": "In our tests on 11 semiconductors with no atom heavier than tellurium, r²SCAN's split-off energies were typically 5% under the measured ones (in Carrier and Wei, arXiv:cond-mat/0403409), while its gaps are usually too narrow, and its spin splittings have had only one test against measurement (Sakano et al., arXiv:1205.3005)."}, "notes": ["The bands, and so the gap, were made self-consistent with spin–orbit coupling, with no atom moved.", "The crystal has an inversion, which with time reversal keeps every level twofold, so no band's spins are split.", "Coordinates of k are in the reciprocal axes of the conventional cell.", "The remaining notes are on the crystal's structure and ground state.", "The gap in r²SCAN+rVV10 is typically 20 to 30% too narrow, by our tests."], "caution": "The crystal's structure or ground state is in some doubt; see the notes after the results.", "structure": {"cell": {"a": 3.652, "c": 13.408}, "sites": [["Sn", "2a", 0, 0, 0], ["S", "4f", "1/3", "2/3", 0.1095]], "relaxed_in": "r²SCAN+rVV10", "starting_structure": "a calculated one from the Open Quantum Materials Database"}, "values": {"r²SCAN_gap_without_the_coupling_eV": 1.73, "r²SCAN_gap_with_the_coupling_eV": 1.74, "valence_top_at": "near k = (0.21, 0.21, 0)", "conduction_bottom_at": "M", "valence_spin_splitting_meV": 0, "valence_spin_splitting_coefficient_α_eV_Å": 0, "conduction_spin_splitting_meV": 0, "conduction_spin_splitting_coefficient_α_eV_Å": 0}, "measured": ["Measured on SnS2 (P-3m1): band gap 2.1 eV (n-type).", "Measured on SnS2 (hexagonal, P-3m1): band gap 2.3 eV.", "Measured on SnS2 (P-3m1): band gap 2.21 eV (single crystal, grown by chemical vapor transport)."], "ground_state": {"method": "r²SCAN+rVV10", "program": "dft", "energy_above_hull_meV_per_atom": 26, "magnetic_order": "none"}, "notes_on_the_results": {"notes": ["Without the coupling, neither edge is a threefold level that lies clear of the other bands, so no split-off energy is given.", "The remaining notes are on the crystal's structure and ground state.", "The crystal's relaxation moved far from the starting structure.", "The crystal lies 26 meV per atom above another structure of this formula, a measured one (COD 7038079) in space group P-3m1."]}, "run_times": {"this_property": ["r²SCAN single point, 2 runs (6 atoms): 5 s (98 k-points) and 6 s (300 k-points) on 4 vCPUs (AMD EPYC).", "r²SCAN single point with band energies, 3 runs (6 atoms, 98 k-points): from 6 s (bands at 18 k-points) to 7 s (bands at 41 k-points) on 4 vCPUs (AMD EPYC), summing to 20 s.", "r²SCAN+SOC single point with band energies (6 atoms, 98 k-points, with a search for the band edges over many further k-points): 4 s on 16 vCPUs (AMD EPYC).", "Together these used 3.1 vCPU-minutes."]}}